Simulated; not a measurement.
{"formula": "La2MgZn4In3", "space_group": "P-4m2", "property": "Bader charges", "method": {"name": "r²SCAN, with Bader's analysis of the density", "program": "our DFT code", "known_error": "In our tests on over 100 crystals, our DFT code's and VASP's mean charges of an element differed by 0.01 e in the median, and by about 0.3 e at most, in perchlorates, where our DFT code's match a calculation with all the electrons."}, "notes": ["Sites are numbered by element in the order of the structure's list, and are given only where an element's atoms differ by 0.05 e or more.", "A Bader charge is not an oxidation state: in a salt it's usually smaller, and in an alloy it also counts how the atoms share the space.", "Our own script averages the atoms' charges, and gives any maximum of the density on a bond between two like atoms of a non-metal or metalloid to those atoms.", "Electrons between the atoms, as in an electride, count as an atom's unless the density has a maximum there."], "structure": {"cell": {"a": 4.498, "c": 11.272}, "sites": [["La", "2g", 0, 0.5, 0.2597], ["Mg", "1a", 0, 0, 0], ["Zn", "1c", 0.5, 0.5, 0.5], ["Zn", "1d", 0, 0, 0.5], ["Zn", "2g", 0, 0.5, 0.8619], ["In", "1b", 0.5, 0.5, 0], ["In", "2g", 0, 0.5, 0.6317]], "relaxed_in": "r²SCAN", "starting_structure": "a calculated one from the Alexandria database"}, "values": {"mean_charges_e": {"La": 1.45, "Mg": 1.4, "Zn": -0.65, "In": -0.56}, "charges_of_unlike_sites_e": {"Zn1": -0.27, "Zn2": -0.27, "Zn3": -1.03, "In1": -0.68, "In2": -0.51}, "mean_basin_volumes_Å3": {"La": 25.2, "Mg": 8.1, "Zn": 22.3, "In": 26.8}}, "ground_state": {"method": "r²SCAN", "program": "our DFT code", "energy_above_hull_meV_per_atom": 22, "magnetic_order": "none"}, "run_times": {"this_property": ["Our DFT code, r²SCAN single point with Bader charges (10 atoms, 384 k-points): 44 s on 4 vCPUs (AMD EPYC)."]}}